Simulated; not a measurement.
{"formula": "C22H23ClN2O3", "space_group": "P1", "property": "Bader charges", "method": {"name": "r²SCAN+rVV10, with Bader's analysis of the density", "program": "our DFT code", "known_error": "In our tests on over 100 crystals, our DFT code's and VASP's mean charges of an element differed by 0.01 e in the median, and by about 0.3 e at most, in perchlorates, where our DFT code's match a calculation with all the electrons."}, "notes": ["Sites are numbered by element in the order of the structure's list, and are given only where an element's atoms differ by 0.05 e or more.", "A Bader charge is not an oxidation state: in a salt it's usually smaller, and in an alloy it also counts how the atoms share the space.", "Our own script averages the atoms' charges, and gives any maximum of the density on a bond between two like atoms of a non-metal or metalloid to those atoms.", "The remaining notes are on the crystal's structure and ground state.", "In a crystal of molecules, the gap in r²SCAN+rVV10 was typically 35 to 45% narrower than by G₀W₀ in our tests."], "values": {"mean_charges_e": {"C": 0.23, "H": 0.04, "O": -1.13, "N": -1.18, "Cl": -0.22}, "charges_of_unlike_sites_e": {"C1": 0.97, "C2": 0.47, "C3": 0.42, "C4": 0.6, "C5": 0.22, "C6": 0.01, "C7": 0.46, "C8": 0.45, "C9": 0.03, "C10": 0.56, "C11": 0.0, "C12": -0.08, "C13": -0.02, "C14": 0.35, "C15": 0.05, "C16": -0.03, "C17": -0.06, "C18": 0.0, "C19": 0.37, "C20": -0.02, "C21": 0.34, "C22": -0.02, "H1": 0.04, "H2": 0.04, "H3": 0.03, "H4": 0.02, "H5": -0.01, "H6": 0.03, "H7": 0.05, "H8": 0.05, "H9": 0.04, "H10": 0.08, "H11": 0.0, "H12": 0.08, "H13": 0.05, "H14": 0.04, "H15": 0.09, "H16": 0.01, "H17": 0.03, "H18": 0.08, "H19": 0.01, "H20": 0.0, "H21": 0.03, "H22": 0.04, "H23": 0.05, "O1": -1.14, "O2": -1.1, "O3": -1.15, "N1": -1.09, "N2": -1.27}, "mean_basin_volumes_Å3": {"C": 8.2, "H": 6.4, "O": 13.9, "N": 18.0, "Cl": 29.1}}, "structure": {"cell": {"a": 6.562, "b": 7.832, "c": 9.121, "alpha": 95.09, "beta": 106.12, "gamma": 93.61}, "sites": [["C", "1a", 0, 0, 0], ["C", "1a", 0.0177, 0.5258, 0.1337], ["C", "1a", 0.1408, 0.2016, 0.2925], ["C", "1a", 0.2012, 0.2691, 0.1536], ["C", "1a", 0.2078, 0.0992, 0.0465], ["C", "1a", 0.2308, 0.9192, 0.4048], ["C", "1a", 0.2588, 0.6804, 0.8206], ["C", "1a", 0.2912, 0.3387, 0.5337], ["C", "1a", 0.3174, 0.0951, 0.3751], ["C", "1a", 0.3488, 0.4597, 0.6627], ["C", "1a", 0.3879, 0.9903, 0.1283], ["C", "1a", 0.4243, 0.3553, 0.2036], ["C", "1a", 0.4187, 0.2096, 0.5196], ["C", "1a", 0.4071, 0.8118, 0.4807], ["C", "1a", 0.4924, 0.0789, 0.292], ["C", "1a", 0.5542, 0.4557, 0.762], ["C", "1a", 0.5727, 0.2582, 0.2741], ["C", "1a", 0.6259, 0.2088, 0.6094], ["C", "1a", 0.664, 0.9819, 0.3945], ["C", "1a", 0.6931, 0.3375, 0.7333], ["C", "1a", 0.7322, 0.6964, 0.4713], ["C", "1a", 0.7676, 0.0883, 0.5551], ["H", "1a", -0.0155, 0.129, 0.2498], ["H", "1a", 0.1211, 0.7523, 0.8167], ["H", "1a", 0.1691, 0.5914, 0.2058], ["H", "1a", 0.1277, 0.9391, 0.4794], ["H", "1a", 0.1316, 0.8504, 0.2961], ["H", "1a", 0.2865, 0.6026, 0.9173], ["H", "1a", 0.3232, 0.8595, 0.1316], ["H", "1a", 0.3995, 0.7695, 0.8337], ["H", "1a", 0.3409, 0.6799, 0.4772], ["H", "1a", 0.4564, 0.4861, 0.1805], ["H", "1a", 0.474, 0.861, 0.6034], ["H", "1a", 0.5043, 0.9828, 0.0634], ["H", "1a", 0.6092, 0.5511, 0.8612], ["H", "1a", 0.6565, 0.5672, 0.4662], ["H", "1a", 0.7405, 0.303, 0.3178], ["H", "1a", 0.7894, 0.9634, 0.3383], ["H", "1a", 0.8258, -0.0013, 0.6395], ["H", "1a", 0.8541, 0.3467, 0.8088], ["H", "1a", 0.8526, 0.6897, 0.4095], ["H", "1a", 0.8139, 0.7385, 0.5932], ["H", "1a", 0.9102, 0.1657, 0.5507], ["H", "1a", 0.9082, 0.5136, 0.204], ["H", "1a", 0.9511, 0.6013, 0.0399], ["O", "1a", 0.0467, 0.3622, 0.0648], ["O", "1a", 0.1193, 0.338, 0.4059], ["O", "1a", 0.2058, 0.5724, 0.6793], ["N", "1a", 0.5719, 0.808, 0.4017], ["N", "1a", 0.8381, 0.9176, 0.9664], ["Cl", "1a", 0.2531, 0.1617, 0.8711]], "relaxed_in": "r²SCAN+rVV10", "starting_structure": "a measured one from the Crystallography Open Database"}, "ground_state": {"method": "r²SCAN+rVV10", "program": "our DFT code", "energy_above_hull_meV_per_atom": 267, "magnetic_order": "none"}, "notes_on_the_results": {"notes": ["The basins leave out 2% of the cell, where the density is under 0.001 electrons per bohr³.", "The remaining notes are on the crystal's structure and ground state.", "Its volume ends 7% smaller than in the measured structure from which it began. The calculation leaves out thermal and zero-point expansion."]}, "run_times": {"this_property": ["Our DFT code, r²SCAN+rVV10 single point with Bader charges (51 atoms, 96 k-points): 39 s on 16 vCPUs (AMD EPYC)."]}}